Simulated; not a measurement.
{"formula": "TiPtGe", "space_group": "F-43m", "property": "point defect", "of": {"defect": "Ge vacancy"}, "method": {"name": "r²SCAN supercell at one k-point, searched from several starting structures in PBEsol, corrected for its size, and set against HSE06's band edges", "program": "VASP 6.6.1, with our DFT code for the band edges and the permittivity, and pydefect 0.10.1 for the correction", "known_error": "This sort of defect wasn't checked systematically, but donors' levels deeper than 0.1 eV were 0.4 eV from measured ones on average, and anion vacancies' 0.6 eV; formation energies were 0.5 eV off for Schottky and Frenkel pairs, nearly all in halides, and a like calculation of neutral oxygen vacancies was 0.8 eV off."}, "notes": ["This method has missed carriers that trap themselves on low-spin Co in its oxides, so it may miss one on Pt here, and a level near a band edge may in truth be deeper.", "The remaining notes are on the crystal's structure and ground state.", "In an intermetallic compound, boride, carbide or silicide of a transition metal, the gap in r²SCAN can be too wide as well as too narrow.", "With spin–orbit coupling a gap in r²SCAN is usually too narrow, so it needn't be nearer the real one than the gap without."], "caution": "Some of these results are doubtful; see the notes after them.", "structure": {"cell": {"a": 5.948}, "sites": [["Ti", "4a", 0, 0, 0], ["Pt", "4c", 0.25, 0.25, 0.25], ["Ge", "4b", 0.5, 0.5, 0.5]], "relaxed_in": "r²SCAN", "starting_structure": "a calculated one from the Materials Project"}, "values": {"host_band_gap_eV": 1.63, "stable_charges": [1, 0, -1, -2, -3, -4], "further_charges_may_be_stable": true, "transition_levels": [{"charges": "+1/0", "above_valence_band_eV": 0.55, "below_conduction_band_eV": 1.07}, {"charges": "0/-1", "above_valence_band_eV": 0.6, "below_conduction_band_eV": 1.03}, {"charges": "-1/-2", "above_valence_band_eV": 0.93, "below_conduction_band_eV": 0.69}, {"charges": "-2/-3", "above_valence_band_eV": 1.06, "below_conduction_band_eV": 0.57}, {"charges": "-3/-4", "above_valence_band_eV": 1.17, "below_conduction_band_eV": 0.45}], "formation_energy_with_fermi_level_at_valence_band_top_eV": {"+1": 2.8, "0": 3.35, "-1": 3.95, "-2": 4.88, "-3": 5.94, "-4": 7.11}, "formation_energy_with_fermi_level_in_mid_gap_eV": 3.14, "growth_for_these_energies": {"favours_the_defect": "most", "chemical_potentials_from_elements_at_0_K_eV": {"Ge": -0.93}, "in_equilibrium_with": ["solid TiPt from the Materials Project"]}, "opposite_growth": {"chemical_potentials_from_elements_at_0_K_eV": {"Ge": 0.0}, "in_equilibrium_with": ["elemental Ge"], "adds_to_formation_energy_eV": 0.93}, "unpaired_electrons": {"+1": 1, "0": 0, "-1": 3, "-2": 2, "-3": 1, "-4": 0}, "capture_of_a_carrier": {"charge_before": -2, "captures": "hole", "zero_phonon_line_eV": 0.93, "relaxation_energy_eV": 0.06, "mean_phonon_energy_meV": null, "huang_rhys_factor": null, "classical_barrier_to_nonradiative_capture_eV": null, "emission_peak_if_radiative_eV": 0.88, "emission_width_at_300_K_eV": 0.13}}, "ground_state": {"method": "r²SCAN", "program": "our DFT code", "energy_above_hull_meV_per_atom": 0, "magnetic_order": "none"}, "notes_on_the_results": {"notes": ["Charges from +2 to −4 were calculated, in a supercell of 48 atoms whose images lie 10.3 Å apart. There, at one mean-value k-point, away from Γ, VASP relaxed 17 defect structures with PBEsol, and then, with r²SCAN, the best at each charge that the defect held. A relaxation stops, often at its first step in the second functional, once it is predicted to gain under 4 meV more in the first or 8 meV in the second, and that gain is counted. One that runs out of steps may have up to 50 meV left. The size correction (after Kumagai and Oba) uses a static permittivity of 22.", "Aligned by the mean electrostatic potential, HSE06's valence-band top lies 0.20 eV below r²SCAN's, and its conduction-band bottom 0.33 eV above r²SCAN's, whose gap is 1.09 eV with the supercell's settings. These values leave out spin–orbit coupling, which narrows the ground state's gap by 0.13 eV. Unless it is said below, a deep level stays put while those edges move, so its depth changes by that edge's shift.", "It isn't clear whether one of its orbitals shifts with a band edge from r²SCAN to HSE06, which leaves its level (+2/+1) unsettled.", "At a charge of 0, its 4 nearest Pt (at first 2.58 Å away) move by under 0.05 Å on average, and its 6 nearest Ti (at first 2.97 Å away) move by under 0.05 Å on average. At a charge of −1, with three unpaired electrons and 74% of the atoms' spin on six Ti, its 4 nearest Pt (at first 2.58 Å away) move by under 0.05 Å on average, and its 6 nearest Ti (at first 2.97 Å away) move by under 0.05 Å on average. At a charge of +1, with one unpaired electron and 76% of the atoms' spin on six Ti, its 4 nearest Pt (at first 2.58 Å away) move by under 0.05 Å on average, and its 6 nearest Ti (at first 2.97 Å away) move about 0.05 Å outwards. At a charge of +2, its 4 nearest Pt (at first 2.58 Å away) move about 0.05 Å inwards, and its 6 nearest Ti (at first 2.97 Å away) move about 0.05 Å outwards. At a charge of −2, with two unpaired electrons and 73% of the atoms' spin on six Ti, its 4 nearest Pt (at first 2.58 Å away) move about 0.05 Å outwards, and its 6 nearest Ti (at first 2.97 Å away) move about 0.05 Å inwards.", "At a charge of −2 the defect can capture a hole from the valence-band top, which frees 0.93 eV. The atoms then move, by 1.5 amu^½ Å in mass-weighted distance, and give 0.06 eV to phonons, so the emission peaks at 0.88 eV. They relax too little within the cell for the phonons' energy to be told from noise, but by a classical estimate the band is 0.13 eV wide at half its height at 300 K. As it came, that energy is 24 meV, for a Huang–Rhys factor of 2.3, which is only for information. The two states' parabolas cross 3.5 eV up, which is the classical barrier to capture without light. Any error in HSE06's gap passes into these energies. With so little relaxation the barrier can't be told from noise either. In our tests in GaN, this method's emission peaks were 0.15 to 0.9 eV too low.", "The energy at a charge of +2 turns on whether one of its orbitals shifts with a band edge from r²SCAN to HSE06, so neither that nor its levels are settled. Whether a charge more positive than +1 is stable isn't known, since that turns on an energy that this method can't give.", "These numbers aren't settled, and are only for information. With the Fermi level at the valence-band top, the formation energy came out at 2.43 eV at a charge of +2. Counted from the valence-band top, the runs put the level (+2/+1) at 0.37 eV.", "The size correction reaches 1.7 eV, so the energy at a charge of −4 is less sure. The charges 0, −2 and −3 are stable by 0.06 eV at most, which is within this method's error, so they may not all be stable. Its structure at a charge of −3 and −4 isn't described here, and may differ by bonds that are broken or made. Each charge's spin was chosen in PBEsol, at a k-point that splits degenerate levels, so a higher one may be the true one."]}, "run_times": {"this_property": ["Our DFT code, r²SCAN single point (3 atoms, 6×6×6 k-mesh): 4 s on 4 vCPUs (AMD EPYC).", "Our DFT code, HSE06 single point with band energies (3 atoms, 7×7×7 k-mesh, bands at 3 k-points): 24 s on 16 vCPUs (AMD EPYC).", "Our DFT code, r²SCAN single point with band energies (3 atoms, 7×7×7 k-mesh, bands at 4 k-points): 6 s on 4 vCPUs (AMD EPYC).", "Our DFT code, r²SCAN DFPT Γ-point phonons, permittivity and Born charges with their ground state (3 atoms, 7×7×7 k-mesh, further k-points of its own for the field's response): 13 s on 4 vCPUs (AMD EPYC).", "pydefect, finite-size charge corrections, 22 runs: 2 to 4 s each on 4 vCPUs, summing to 55 s.", "Its runs, timed or not, include those on the perfect crystal, and any on an element, but not those behind its hull of competing phases."]}}